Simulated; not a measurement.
{"formula": "Pb2CoTeO6", "space_group": "R-3", "property": "lattice thermal conductivity", "of": {"temperature_K": 300}, "method": {"name": "harmonic phonons by finite displacements in r²SCAN+U", "program": "Our DFT code for the forces and phonopy 4.13 for the interpolation, with our own scripts for the force constants and sums", "known_error": "In our tests of r²SCAN, 11 of 136 crystals with a measured structure had an imaginary mode, and in 7 crystals whose lowest mode was at 20i to 73i cm⁻¹, VASP's lay within 9 cm⁻¹ of it."}, "notes": ["Its magnetic state has less symmetry than its space group, as has any distortion that comes with it, which can split modes, and where it makes two kinds of one named point, the softer is listed.", "Wavevectors q are in the reciprocal axes of the conventional cell.", "The vibrations are calculated without spin–orbit coupling, which can shift them with such heavy atoms.", "The remaining notes are on the crystal's structure and ground state.", "In our tests on oxides, the gap in r²SCAN with a U missed measured ones by 0.5 eV on average, and was about as often too wide as too narrow.", "r²SCAN+U can choose the wrong magnetic order, or give one to a crystal that really has none."], "caution": "The crystal's structure or ground state is in some doubt; see the notes after the results.", "structure": {"cell": {"a": 5.706, "c": 13.754}, "sites": [["Pb", "6c", 0, 0, 0.2529], ["Co", "3a", 0, 0, 0], ["Te", "3b", 0, 0, 0.5], ["O", "18f", 0.0192, 0.4615, 0.2481]], "relaxed_in": "r²SCAN+U (U = 2.3 eV on Co)", "starting_structure": "a calculated one from the Materials Project"}, "values": {"conductivity_W_per_m_K": null}, "ground_state": {"method": "r²SCAN+U", "program": "our DFT code", "energy_above_hull_meV_per_atom": 28, "magnetic_order": "antiferromagnetic"}, "notes_on_the_results": {"notes": ["No conductivity was calculated, since the Boltzmann equation needs every phonon to be real.", "There are imaginary modes at 1 of the 9 wavevectors that were calculated. The lowest calculated mode is 22i cm⁻¹ at q = (1/5, 1/5, 0). It has 61% of its kinetic energy on Pb and 35% on O. O moves furthest. So the crystal would probably distort at 0 K, unless zero-point motion prevents it. Heat can make such a structure stable, which harmonic phonons can't show. The interpolation between the waves goes down to 39i cm⁻¹, which may be its own error.", "The remaining notes are on the crystal's structure and ground state.", "In its magnetic order, a distortion shifts atoms by up to 0.01 Å, which is averaged out in the structure that is given."]}, "run_times": {"this_property": ["Our DFT code, r²SCAN+U single point, 167 runs (spin-polarised): from 17 s (20 atoms, 96 k-points) to 3.0 min (100 atoms, 18 k-points) on 16 vCPUs, summing to 2.6 h.", "Our DFT code, PBEsol+U single point, 4 runs (20 atoms, spin-polarised): from 12 s (24 k-points, light settings) to 19 s (36 k-points) on 4 vCPUs (AMD EPYC), summing to 61 s.", "Our DFT code, PBEsol+U single point (20 atoms, 150 k-points, spin-polarised): 19 s on 16 vCPUs (AMD EPYC).", "Our DFT code, PBEsol+U search for the lowest filling of the orbitals, 2 runs (20 atoms, 12 k-points, spin-polarised, light settings): 14 s to 3.2 min each on 4 vCPUs (AMD EPYC).", "Our DFT code, PBEsol+U relaxation (20 atoms, 36 k-points, spin-polarised, 11 steps): 28 s on 16 vCPUs (AMD EPYC).", "Our DFT code, PBEsol+U single point with band energies, 3 runs (20 atoms, 150 k-points, spin-polarised): from 16 s (bands at 17 k-points) to 35 s (bands at 147 k-points) on 16 vCPUs (AMD EPYC), summing to 79 s.", "Our DFT code, PBEsol+U DFPT permittivity and Born charges with their ground state (20 atoms, 64 k-points, further k-points of its own for the field's response, spin-polarised): 2.3 min on 16 vCPUs (AMD EPYC).", "phonopy, phonon spectrum and thermal properties from given force constants (10 atoms): 5 s on 4 vCPUs (AMD EPYC).", "phonopy, phonon density of states from given force constants (10 atoms): 3 s on 4 vCPUs (AMD EPYC).", "Together these used 42 vCPU-hours."]}}